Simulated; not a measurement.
{"formula": "ScFeCoB2", "space_group": "I-4m2", "property": "magnetic ordering temperature, exchange couplings and magnons", "method": {"name": "r²SCAN linear response, with a classical Monte Carlo", "program": "The DFT code and UppASD 6.0.2"}, "notes": ["These values belong to the calculated collinear order, which may well not be the real one, and another order would have others.", "The spins are turned slightly, with all the electrons free to relax, and the energy is mapped on E = −Σ J e·e over pairs of unit vectors, so a positive J favours parallel spins.", "The model leaves out anisotropy, which can hold a collinear order against a small gain.", "The Curie–Weiss temperature is much rougher than an ordering temperature, and can have the wrong sign where couplings compete.", "A coupling's neighbours are the number of such pairs that an atom of its first site has, on average.", "The remaining notes are on the crystal's structure and ground state.", "r²SCAN puts the magnetic metals Cr, Fe and Co too low in energy beside many of their compounds, so one that has been made can seem unstable, most of all where that element is among its competing phases.", "r²SCAN can give a metal moments that are too large, or that the real one lacks, and can choose the wrong order."], "values": {"curie_temperature_K": null, "mean_field_temperature_K": 568, "curie_weiss_temperature_K": 489, "model_keeps_the_order": false, "magnon_bandwidth_meV": null, "mean_spins_with_what_they_induce_μB": {"Fe": 2.01, "Co": 0.66}, "chief_couplings": [{"pair": "Fe–Co", "distance_Å": 2.4, "neighbours": 4, "J_meV": 26.4}, {"pair": "Fe–Co", "distance_Å": 4.47, "neighbours": 2, "J_meV": -2.2}, {"pair": "Fe–Co", "distance_Å": 5.61, "neighbours": 4, "J_meV": -2.1}, {"pair": "Fe–Co", "distance_Å": 5.61, "neighbours": 4, "J_meV": 1.6}, {"pair": "Fe–Fe", "distance_Å": 3.39, "neighbours": 4, "J_meV": 15.1}, {"pair": "Fe–Fe", "distance_Å": 5.07, "neighbours": 8, "J_meV": 2.8}, {"pair": "Co–Co", "distance_Å": 3.39, "neighbours": 4, "J_meV": -2.9}]}, "structure": {"cell": {"a": 3.392, "c": 8.93}, "sites": [["Sc", "2a", 0, 0, 0], ["Fe", "2c", 0, 0.5, 0.25], ["Co", "2d", 0, 0.5, 0.75], ["B", "4e", 0, 0, 0.3956]], "relaxed_in": "r²SCAN", "starting_structure": "a calculated one from the Open Quantum Materials Database"}, "ground_state": {"method": "r²SCAN", "program": "dft", "energy_above_hull_meV_per_atom": 138, "magnetic_order": "ferromagnetic"}, "notes_on_the_results": {"notes": ["In this calculation it is a metal.", "All of one atom's couplings add up to: Fe +180, Co +98.7 meV. The model fades them out between 12 and 24 Å, and each sum is of the faded ones, though the chief couplings are given whole.", "Cooled in UppASD, the model ends in a spiral with a period of about 45 Å, 0.15 meV per spin below this order. That gain is 0.2% of the cooled state's energy. In that state the Fe–Co pairs at 5.61 Å that are parallel in this order have a mean cosine of +0.81, and the Fe–Co pairs at 10.42 Å that are parallel in this order have a mean cosine of +0.31.", "In a classical Monte Carlo (UppASD) the cooled state orders at 340 K, against 568 K in mean field. Since that state isn't the collinear order that was calculated, only the mean-field figure, which is nearly the same for both, is given as a value. Pairs with the small moments of Co carry 69% of the couplings. Such moments change their size as they turn, which the model leaves out, so the temperatures are rough.", "The response is on a k-mesh of 1,728 points, with a smearing of 0.1 eV.", "A metal's distant couplings converge slowly. In our test on 142 metals of up to 16 atoms, by the force theorem, a k-mesh 1.5 times as fine, with the couplings faded out by 36 Å, changed the mean-field temperature by a median 1%. It changed those stiffnesses and magnon speeds that we would give as values by a median 3%, and one in ten by over 14%, and it reversed the order's stability against small turns in 9 of the metals."]}, "run_times": {"this_property": ["r²SCAN single point (5 atoms, 256 k-points, spin-polarised, light settings): 6 s on 4 vCPUs (AMD EPYC).", "r²SCAN single point with exchange couplings (5 atoms, 1,728 k-points, spin-polarised): 15 min on 4 vCPUs (Intel Xeon).", "UppASD, classical Heisenberg Monte Carlo temperature scan with the model's ground state (2 spins and 2,262 couplings per cell, supercells of some thousands of spins): 25 min on 4 vCPUs (AMD EPYC).", "Together these used 2.7 vCPU-hours."]}}